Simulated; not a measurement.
{"property": "XPS core-level shifts at a defect", "host": "rock-salt MgO", "formula": "MgO", "space_group": "Fm-3m", "defect": "F on a site of O next to Na on a site of Mg", "symbol": "F_O–Na_Mg(0)", "charge": 0, "series": ["Core-level shifts of F in rock-salt MgO", "Core-level shifts of Na in rock-salt MgO", "Core-level shifts of the host's atoms around a guest on a site of O next to Na on a site of Mg in rock-salt MgO"], "method": "Every value is calculated by DFT, and not measured, in the plane-wave PAW program VASP 6.6.1. The cell has 160 sites, on a lattice from r²SCAN in our DFT code, with one mean-value k-point, a cutoff of 410 eV, a finer grid for the density than usual and the PAW files F, Mg_GW, Na_pv and O. The start is the lowest state of this charge in an earlier search of many sites, shapes and spins, in r²SCAN and HSE06. Its relaxation is in the meta-GGA r²SCAN, as a closed shell. That state's bonds, charges and core levels are used to choose at most three atoms, within 5.5 Å of the defect. On that structure, r²SCAN, the screened hybrid HSE06 and the GGA PBEsol give each one's binding energy as the difference of two total energies (ΔSCF), without and with a whole core hole. Its electron leaves the cell, the valence electrons relax, and the atoms and the other core electrons are held. The hole has no spin, and there is no spin–orbit coupling. Such an energy holds a constant of the PAW file, so only its shift is given, from a reference in the same supercell. Our own code aligns each cell with the perfect one by its far atoms' core levels, and takes out the potential of a charged defect's images, as Kumagai and Oba's point charges (Phys. Rev. B 89, 195205) in the crystal's calculated static permittivity. Bader charges are from critic2, with the smooth valence density summed in the whole density's basins, so they can differ from all-electron ones. The warm-ups start from neutral atoms' density, which in a charged cell draws a harmless warning from VASP's mixer (BRMIX).", "definitions": "A positive shift is to a higher binding energy. It's that between two peaks of one sample, with one Fermi level, in the limit of few defects. A defect that moves the Fermi level also moves all the peaks together, which isn't counted. A charged defect's own potential is counted, with no screening by free carriers or by a nearby defect of the other sign. The initial-state part is from the Kohn–Sham core level in the ground state, and the screening part is the rest, which is negative where the electrons screen the hole better than at the reference. The final state is the one that an SCF with a closed shell reached, and there are no satellites, widths or intensities. Few atoms lie beside a dilute defect, so a shift doesn't show that its peak could be seen. A small v is a vacancy.", "lab_check": "This method missed its lab check, whose mark was a mean miss of 25%. On 36 shifts of a host's atom with one or two known bonds changed, r²SCAN's mean miss was 0.63 eV, or 56% of the measured shifts' mean size (59% in HSE06 and 52% in PBEsol). Of the 34 that were measured at 0.3 eV or more, it gave 33 the right sign and 1 almost no shift, but it gave the smaller shift of Si–H in silicon the wrong sign. All are lines of O, C, Si, Ge or As, so no metal's line was checked, and none was measured at a lone defect in a bulk crystal. They are of the same bond at a surface, at an interface or in a film, where its strain, screening and charge differ. Our shift was too large in 13 of the 14 where our defect was charged (mostly O–H), and too small in 15 of the 22 where it was neutral. On 6 shifts between two forms of a guest, mostly in heavily doped or implanted samples, r²SCAN's mean miss was 2.55 eV (89%), with every sign right. Most of that miss is from two shifts in SiO₂ between forms of opposite charge, which it made about 2.5 times too large.", "known_error": "In our tests in r²SCAN, a cell about twice as large moved 35 shifts at 16 charged defects by a mean 0.02 eV (1.5% of their mean size) and at most 0.08, and 12 shifts at 6 neutral ones by a mean 0.04 eV (6%) and at most 0.15, at a deep defect in silicon. A cutoff of 600 eV with harder PAW files for the light elements moved 20 shifts by a mean 0.01 eV (0.7%). Like atoms' core levels in the perfect cells differ by up to 0.04 eV, and mostly by under 0.01, so a shift of under 0.1 eV means little. Searching 61 defects again, with three times the random moves, found a lower state at 7 of their 183 stable charges (4%).", "lines": [{"line": "F 1s", "atom": "F1", "which": "the defect's own F", "neighbours_in_r²SCAN": "5 Mg at 2.09 to 2.22 Å and 1 Na at 2.22 Å", "Bader_charge_in_r²SCAN_e": -0.93, "against": "the line of F_O(+1) in the same crystal", "shift_eV": {"r²SCAN": -0.59, "HSE06": -0.59, "PBEsol": -0.58}, "agreement_between_methods": "The three methods agree on the sign. They span 0.01 eV, or 2% of their mean size.", "parts_in_r²SCAN_eV": {"initial_state": -0.69, "screening": 0.1}, "alignment_and_images_included_in_r²SCAN_eV": -0.38, "reference_sites_in_r²SCAN": [{"neighbours": "6 Mg at 2.21 Å", "Bader_charge_e": -0.94}]}, {"line": "Na 1s", "atom": "Na2", "which": "the defect's own Na", "neighbours_in_r²SCAN": "5 O at 2.19 to 2.21 Å and 1 F at 2.22 Å", "Bader_charge_in_r²SCAN_e": 0.82, "against": "the line of Na_Mg(-1) in the same crystal", "shift_eV": {"r²SCAN": 0.86, "HSE06": 0.86, "PBEsol": 0.83}, "agreement_between_methods": "The three methods agree on the sign. They span 0.03 eV, or 4% of their mean size.", "parts_in_r²SCAN_eV": {"initial_state": 0.81, "screening": 0.05}, "alignment_and_images_included_in_r²SCAN_eV": 0.37, "reference_sites_in_r²SCAN": [{"neighbours": "6 O at 2.22 Å", "Bader_charge_e": 0.82}]}, {"line": "O 1s", "atom": "O4", "which": "the O whose bonds the defect changes most, or one of several such, which is on or near a site of its own, 2.2 Å from the nearest part of the defect", "neighbours_in_r²SCAN": "5 Mg at 2.00 to 2.09 Å and 1 Na at 2.19 Å", "Bader_charge_in_r²SCAN_e": -1.65, "against": "the line of O in the perfect crystal", "shift_eV": {"r²SCAN": -0.47, "HSE06": -0.47, "PBEsol": -0.45}, "agreement_between_methods": "The three methods agree on the sign. They span 0.02 eV, or 4% of their mean size.", "parts_in_r²SCAN_eV": {"initial_state": -0.52, "screening": 0.05}, "alignment_and_images_included_in_r²SCAN_eV": 0.0, "reference_sites_in_r²SCAN": [{"neighbours": "6 Mg at 2.10 Å", "Bader_charge_e": -1.67}]}], "structure_in_r²SCAN": {"shape": "One F lies on a 6-fold site of O, with 5 Mg at 2.09 to 2.22 Å and 1 Na at 2.22 Å. One Na lies on a 6-fold site of Mg, with 5 O at 2.19 to 2.21 Å and 1 F at 2.22 Å. Those two atoms are 2.22 Å apart.", "largest_force_eV_per_Å": 0.03, "triplet_above_the_closed_shell_at_this_structure_and_k_point_eV": 6.12, "nearest_and_most_shifted_atoms": {"columns": "atom, x, y and z (Å from the defect's middle), Bader charge (e), and initial-state shift (eV; F 1s, Mg 2p, Na 1s and O 1s) from its own site in the perfect crystal, or for one of the defect's own atoms from its reference", "rows": ["F1 1.112 0.000 0.003 -0.93 -0.69", "Na2 -1.112 0.001 -0.003 +0.82 +0.81", "Mg3 3.199 0.002 0.003 +1.67 +0.34", "O4 -3.307 0.002 0.001 -1.65 -0.52", "O5 -1.068 0.003 -2.209 -1.65 -0.40", "O6 -1.070 -2.209 0.000 -1.65 -0.40", "O7 -1.069 2.212 0.000 -1.65 -0.39", "O8 -1.069 0.002 2.209 -1.65 -0.39", "Mg9 0.986 -2.211 0.001 +1.67 +0.34", "Mg10 0.984 0.001 2.214 +1.67 +0.34", "Mg11 0.986 0.001 -2.211 +1.67 +0.34", "Mg12 0.986 2.216 0.001 +1.67 +0.34", "O13 3.086 -2.084 0.002 -1.67 +0.15", "O14 3.086 0.003 2.088 -1.67 +0.15", "O15 3.086 0.001 -2.083 -1.67 +0.15", "O16 3.088 2.088 0.001 -1.67 +0.15"]}, "references": {"F_O(+1)": "One F lies on a 6-fold site of O, with 6 Mg at 2.21 Å.", "Na_Mg(-1)": "One Na lies on a 6-fold site of Mg, with 6 O at 2.22 Å."}, "primitive_cell_Å": ["2.1019 -2.1019 0.0000", "-2.1019 0.0000 -2.1019", "2.1019 2.1019 0.0000"], "supercell_matrix": [[1, 4, 5], [-1, -2, 3], [3, -2, -1]], "nearest_image_Å": 12.6}, "run_times": ["r²SCAN relaxation in VASP, with core levels and a triplet's single point, 3 runs (160 atoms): 269 to 382 s each on 16 vCPUs (AMD EPYC, Intel Xeon).", "r²SCAN relaxation of the perfect cell in VASP, with core levels (160 atoms): 172 s on 16 vCPUs (AMD EPYC).", "r²SCAN single point in VASP, and its Bader charges in critic2, 4 runs (160 atoms): 252 to 548 s each on 16 vCPUs (AMD EPYC, Intel Xeon).", "r²SCAN single points without a core hole and with each, in VASP, from a semilocal warm-up, 4 runs (160 atoms): 284 to 566 s each on 16 vCPUs (AMD EPYC, Intel Xeon).", "HSE06 single point without a core hole, in VASP, from a semilocal warm-up, 4 runs (160 atoms): 499 to 850 s each on 16 vCPUs (AMD EPYC).", "HSE06 single point with a core hole, in VASP, from a semilocal warm-up, 6 runs (160 atoms): 434 to 718 s each on 16 vCPUs (AMD EPYC, Intel Xeon).", "PBEsol single points without a core hole and with each, in VASP, from a semilocal warm-up, 4 runs (160 atoms): 120 to 305 s each on 16 vCPUs (AMD EPYC, Intel Xeon).", "PBEsol single point without a core hole, in VASP, from a semilocal warm-up (160 atoms): 72 s on 16 vCPUs (AMD EPYC)."]}